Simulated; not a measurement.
{"formula": "Sm4GaSbS9", "space_group": "Aea2", "property": "relaxed structure and ground state", "method": {"name": "MS2", "program": "VASP 6.6.1", "in_general": "The crystal is relaxed with density functional theory in VASP, a plane-wave PAW code, using MS2, a meta-GGA functional, with spin. DFT starts from a learned potential's guess (PET-MAD or PET-OMat) where that lies near the starting structure, and from the starting structure too where the guess goes far. A few collinear magnetic orders are tried wherever a moment survives, and the relaxation keeps the starting symmetry unless such an order lowers it. All this is at 0 K, for perfectly ordered crystals, without zero-point energy, spin–orbit coupling, a Hubbard U or long-range dispersion forces. VASP gives the energies, forces and stresses, and our own optimiser moves the atoms and the cell, with the stress corrected for the finite cutoff. In our tests, runs on one structure settled in states up to 0.17 eV per atom apart, and volumes were up to 8% too small.", "caveats": ["Sm's empty 4f level may really lie below the conduction band, and narrow the gap.", "Holding 4f in the core can leave false steps in formation energy against La and Lu, which keep it in the valence. We haven't measured them in MS2. A frozen 4f shell overstates the lanthanides' contraction. In our r²SCAN tests against measured cells, insulators' volumes were typically 2% too large with Pr or Nd and 1 to 2% too small with Dy to Tm, against 0.5% too large with Y, La or Lu.", "Our PAW files hold the 4f electrons of Sm in the core, as those of a trivalent ion, so its 4f moments and levels are left out unless a method treats that shell by name."]}, "notes": ["Sm is calculated as trivalent, with its 4f electrons held in the core, so their moment and levels are left out.", "Holding 4f in the core can leave false steps in formation energy against La and Lu, which keep it in the valence. We haven't measured them in MS2. A frozen 4f shell overstates the lanthanides' contraction. In our r²SCAN tests against measured cells, insulators' volumes were typically 2% too large with Pr or Nd and 1 to 2% too small with Dy to Tm, against 0.5% too large with Y, La or Lu. Sm's empty 4f level may really lie below the conduction band, and narrow the gap."], "values": {"volume_Å3_per_atom": 22.63, "density_g_per_cm3": 5.29, "formation_energy_eV_per_atom": -1.668, "band_gap_eV": 2.48, "least_direct_gap_eV": 2.52, "magnetic_order_without_4f_moments": "none"}, "structure": {"cell": {"a": 13.631, "b": 13.956, "c": 14.275}, "sites": [["Sm", "8b", 0.1005, 0.1733, 0], ["Sm", "8b", 0.1045, 0.1101, 0.4502], ["Sm", "8b", 0.1831, 0.1665, 0.7186], ["Sm", "8b", 0.1856, 0.3913, 0.4915], ["Ga", "8b", 0.092, 0.3952, 0.2281], ["Sb", "8b", 0.1125, 0.4177, 0.7641], ["S", "4a", 0, 0, 0.007], ["S", "4a", 0, 0, 0.6379], ["S", "8b", 0.0083, 0.1948, 0.821], ["S", "8b", 0.0686, 0.253, 0.576], ["S", "8b", 0.0812, 0.0916, 0.2538], ["S", "8b", 0.0998, 0.4083, 0.9362], ["S", "8b", 0.1894, 0.3026, 0.1333], ["S", "8b", 0.199, 0.4867, 0.3149], ["S", "8b", 0.245, 0.2341, 0.3854], ["S", "8b", 0.2474, 0.0582, 0.0711]], "relaxed_in": "MS2", "starting_structure": "a measured one from the Crystallography Open Database", "before_relaxation": {"space_group": "Aea2", "cell": {"a": 13.64, "b": 13.983, "c": 14.166}, "sites": [["Sm", "8b", 0.101, 0.1722, 0], ["Sm", "8b", 0.1038, 0.1119, 0.4441], ["Sm", "8b", 0.1811, 0.1655, 0.7157], ["Sm", "8b", 0.1855, 0.391, 0.4881], ["Ga", "8b", 0.0925, 0.395, 0.2263], ["Sb", "8b", 0.1131, 0.421, 0.7585], ["S", "4a", 0, 0, 0.0058], ["S", "4a", 0, 0, 0.6374], ["S", "8b", 0.0054, 0.195, 0.8206], ["S", "8b", 0.068, 0.2527, 0.5737], ["S", "8b", 0.0819, 0.0933, 0.2454], ["S", "8b", 0.0998, 0.4109, 0.9306], ["S", "8b", 0.1901, 0.3033, 0.1315], ["S", "8b", 0.1982, 0.4878, 0.3125], ["S", "8b", 0.2464, 0.2344, 0.3826], ["S", "8b", 0.2498, 0.0571, 0.0682]]}}, "measured": ["Measured at an unlisted temperature: a = 13.640 Å, b = 13.983 Å and c = 14.166 Å (Chen et al., Journal of the American Chemical Society, 2011; COD 4105840). The relaxed volume is 0.5% larger. In the measured cell, the relaxed fractional coordinates put every atom within 0.08 Å of its measured place."], "notes_on_the_results": {"notes": ["Relaxed Sm₄GaSbS₉: space group Aea2, 60 atoms in the primitive cell, 22.63 Å³ per atom, 5.29 g/cm³", "Neighbours: Sm1 has 7 S (6 at 2.75 to 2.89 and 1 at 3.40 Å) [1 more S at 3.81 Å]. Sm2 has 9 S (6 at 2.73 to 2.83 and 3 at 3.40 to 3.72 Å). Sm3 has 8 S (6 at 2.74 to 2.87 and 2 at 3.42 to 3.60 Å). Sm4 has 7 S at 2.73 to 3.04 Å [1 more S at 3.79 Å]. Ga has 4 S (1 at 2.28, 2 at 2.30 and 1 at 2.32 Å) [GaS₄ tetrahedron, angles 105 to 112°]. Sb has 4 S (2 at 2.47, 1 at 2.65 and 1 at 2.84 Å) [SbS₄, all to one side, with angles of 80 to 159°]. S1 has 4 Sm (2 at 2.78 and 2 at 2.96 Å). S2 has 2 Ga at 2.32 Å (112° apart) and 4 Sm (2 at 3.40 and 2 at 3.60 Å). S3 has 1 Ga at 2.28 Å and 3 Sm (1 at 2.82, 1 at 2.86 and 1 at 3.63 Å). S4, S9 and S10 have 4 Sm at 2.73 to 2.83 Å. S5 has 2 Sb at 2.47 and 2.65 Å and 2 Sm at 2.83 and 3.42 Å. S6 has 1 Sb at 2.47 Å and 4 Sm at 2.80 to 3.40 Å. S7 has 1 Ga at 2.30 Å and 3 Sm (1 at 2.85, 1 at 2.89 and 1 at 2.92 Å). S8 has 1 Ga at 2.30 Å, 1 Sb at 2.84 Å and 2 Sm at 2.86 and 2.87 Å. The shortest Sm–Sb distance is 3.69 Å, Sb–Sb 3.83 Å, Sm–Ga 3.85 Å and Ga–Ga 3.85 Å.", "Formation energy: −1.668 eV per atom, from rhombohedral Sm (space group R-3m), α-Ga (space group Cmce), rhombohedral Sb (space group R-3m) and orthorhombic S₈ (space group Fddd).", "Magnetism: no moments survive from a start with parallel spins. Sm's 4f moment is left out, since its 4f electrons are held in the core.", "Band gap (MS2): 2.48 eV, indirect, from a point near k = (0.33, 0, 0) to the zone-boundary point k = (0, 0, 1). The least direct gap is 2.52 eV, at a point near k = (0.23, 0, 0.03). Here k is in the reciprocal axes of the conventional cell."]}, "run_times": {"this_calculation": ["The learned potential PET-OMat, first guess at the structure, which DFT may not use (60 atoms): 10 s on 4 vCPUs (AMD EPYC).", "VASP, MS2 single point, 2 runs (60 atoms): 40 min (3×3×3 k-mesh) and 79 min (4 k-points, spin-polarised, light settings) on 16 vCPUs (AMD EPYC).", "The learned potential PET-OMat, finite-difference Hessian to precondition DFT's relaxation (60 atoms): 18 s on 4 vCPUs (AMD EPYC).", "VASP, MS2 relaxation (60 atoms, 4 k-points, 4 steps): 32 min on 32 vCPUs (AMD EPYC).", "VASP, MS2 single point with band energies (60 atoms, 8 k-points, bands at 102 k-points): 96 min on 32 vCPUs (AMD EPYC).", "Together these used 100 vCPU-hours."]}}